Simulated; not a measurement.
{"formula": "BaTe", "space_group": "Fm-3m", "property": "quasiparticle band gap", "method": {"name": "G₀W₀ from r²SCAN, without phonons or spin–orbit coupling, but for the values that name the coupling", "program": "dft", "known_error": "In our tests on 16 semiconductors with heavy atoms, none an oxide, G₀W₀ from r²SCAN missed the measured band gap by 0.2 eV on average without spin–orbit coupling, and by 0.13 with it."}, "notes": ["For the gap with spin–orbit coupling, each band edge is moved as the coupling moves it in r²SCAN.", "Excitons absorb light below this gap: by some tens of meV in a covalent semiconductor, by up to several tenths of an eV in an oxide, and by 1 to 4 eV where molecular ions or separate groups, such as NO₂⁻ or VO₄³⁻, hold them.", "The DFT code gives the quasiparticle levels, and our own scripts extrapolate them in plane waves and k-points and interpolate them onto a denser mesh of k-points."], "structure": {"cell": {"a": 7.016}, "sites": [["Ba", "4a", 0, 0, 0], ["Te", "4b", 0.5, 0.5, 0.5]], "relaxed_in": "r²SCAN+rVV10", "starting_structure": "a measured one from the Crystallography Open Database"}, "values": {"band_gap_eV": 3.03, "gap_type": "indirect", "valence_top_at": "Γ", "conduction_bottom_at": "X", "least_direct_gap_eV": 3.43, "least_direct_gap_at": "X", "numerical_error_eV": 0.06, "quasiparticle_weight_at_valence_top": 0.78, "quasiparticle_weight_at_conduction_bottom": 0.81, "gap_between_the_same_states_in_r²SCAN_eV": 1.96, "gap_between_the_same_states_with_bare_exchange_eV": 7.3, "band_gap_with_spin_orbit_eV": 2.76, "least_direct_gap_with_spin_orbit_eV": 3.16}, "ground_state": {"method": "r²SCAN+rVV10", "program": "dft", "energy_above_hull_meV_per_atom": 0, "band_gap_eV": 1.91, "band_gap_with_spin_orbit_eV": 1.65, "magnetic_order": "none"}, "notes_on_the_results": {"notes": ["G₀W₀ starts from r²SCAN without rVV10, whose gap on this structure is 1.96 eV.", "On 128 k-points, with the screening and the empty bands cut off at 100 eV, G₀W₀'s gap is an unconverged 2.79 eV. Extrapolating the mesh, from 64 and 128 points, changes that by +0.02 eV. Extrapolating the basis, by runs with harder PAW files and cutoffs of up to 400 eV on a coarser mesh, and by a remainder that is fitted to higher cutoffs in small cells, changes it by +0.22 eV. The numerical error is about ±0.06 eV, mostly from the basis."]}, "run_times": {"this_property": ["G₀W₀@r²SCAN quasiparticle energies with their ground state, 3 runs (2 atoms, 209 bands, 100 eV screening cutoff): from 7 s (3×3×3 k-mesh) to 12 s (128 k-points) on 4 vCPUs (AMD EPYC), summing to 28 s.", "G₀W₀@r²SCAN quasiparticle energies with their ground state, 4 runs (2 atoms, 2×2×2 k-mesh): from 4 s (209 bands, 100 eV screening cutoff) to 30 s (1,581 bands, 400 eV screening cutoff) on 4 vCPUs (AMD EPYC), summing to 56 s.", "r²SCAN+rVV10 single point with band energies (2 atoms, 5×5×5 k-mesh, bands at 9 k-points): 5 s on 4 vCPUs (AMD EPYC).", "r²SCAN single point, 2 runs (2 atoms): 5 s (5×5×5 k-mesh) and 5 s (432 k-points) on 4 vCPUs (AMD EPYC).", "r²SCAN single point with band energies, 3 runs (2 atoms, 5×5×5 k-mesh): from 3 s (bands at 12 k-points) to 4 s (bands at 6 k-points) on 4 vCPUs (AMD EPYC), summing to 11 s.", "r²SCAN+SOC single point with band energies (2 atoms, 5×5×5 k-mesh, with a search for the band edges over many further k-points): 5 s on 4 vCPUs (AMD EPYC).", "Together these used 7.7 vCPU-minutes."]}}